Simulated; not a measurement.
{"title": "A matched pair for the selective deposition of Mo: MoCl₅, with SiMe₂(NMe₂)₂ as the inhibitor, on oxidised Ru and on SiO₂", "precursor": "MoCl₅ [molybdenum pentachloride]", "inhibitor": "SiMe₂(NMe₂)₂ [bis(dimethylamino)dimethylsilane]", "co-reactant": "H₂ [hydrogen]", "series": ["Selective deposition: MoCl₅ [molybdenum pentachloride], after SiMe₂(NMe₂)₂ [bis(dimethylamino)dimethylsilane], on two surfaces. The first is each member in turn, and the second is amorphous SiO₂ with 4.1 OH per nm²", "Selective deposition: MoCl₅ [molybdenum pentachloride], after each inhibitor, on two surfaces. The first is a disordered RuO₂ layer on Ru(0001), with 3.8 OH per nm² (a model of ruthenium's native oxide), and the second is amorphous SiO₂ with 4.1 OH per nm²"], "method": "Plane-wave PAW DFT, on periodic slabs. Learned potentials quenched any glass and proposed the poses and paths, and r²SCAN+rVV10 refined the lowest, so it gives the structures, bond lengths and charges. The other functionals' energies are single points on those structures, with hybrids only where the slab has a gap. A lower pose or path may exist, and only a few sorts of first reaction were searched. On a layer those were up to three sorts at what is left of the surface, and one attack on the inhibitor.", "known_errors": "Such calculations failed our test of whether they predict a measured selectivity. A kinetic rule, which we fixed beforehand, turned their energies into a call of growth on one surface, on the other, or with no selectivity. It was right for 22 of 50 published cases (44%), where always saying “no selectivity” is right for 25. Of the 25 selective cases it got 6 and had 3 backwards, and it called 9 of the other 25 selective. Where all the functionals agreed it was right for 19 of 38. On 24 further cases it got 11, as does that same guess. This tests the slabs, the energies and that rule together, and says nothing of any one energy's accuracy. The simpler comparisons of rates that are given here weren't tested themselves, and neither they nor the methods' agreement should be read as a forecast of whether or where a film grows. Each surface is one small, ideal patch, which is taken to stay as it is. A rate is that of the most reactive site that was found, however scarce, so a face with few such sites can seem as reactive as one with many. Steps, grain boundaries, dirt, later reactions, the precursor's decomposition in the gas and the growth of nuclei are left out, so a ratio of first steps' rates isn't a film's selectivity. This method's transition states missed our check against measurements: r²SCAN+rVV10 put 18 of 19, mostly of small molecules on silicon and metals, lower against the gas than experiments do, and was off by 0.38 eV on average (76% of their mean size, or 3.7 decades in a rate at 250 °C), and rev-vdW-DF2 by 0.30 eV (59%). A second check judged r²SCAN+rVV10's mean errors by pass marks that we fixed beforehand. Its measurements are mostly of small molecules, and its desorptions mostly of weakly bound ones, near 200 K. The 55 free-energy barriers to desorption from metals were 22% off, mostly too high, which passes, but is no better than guessing one value for all (rev-vdW-DF2 was 30% off, mostly too low, and misses). Without Au and Ag r²SCAN+rVV10's error is 32%, which would miss. The 31 on bare oxides and graphite were 18% off, which passes (rev-vdW-DF2 was 29% off, and misses). The 20 prefactors of desorption were 1.5 decades off, mostly too high, which only just passes, but is no better than guessing one value for all. The 16 free-energy barriers to a first reaction on metals were 26% off, mostly too low, which misses (rev-vdW-DF2 was 26% off, mostly too low, and misses). The 14 free-energy barriers to a layer's decomposition on metals were 51% off, mostly too high, which misses, and is no better than guessing one value for all (rev-vdW-DF2 was 50% off, and misses). The worst was four times too high, in a perfect layer that left its fragments no free site, and 3 more layers gave no value. The 10 chances that a precursor reacts at a collision were 4.2 decades off, too high in 8, which misses, and is no better than guessing one value for all (rev-vdW-DF2 was 4.0 decades off, too high in 8, and misses). About half of those references are our estimates from the dose that saturates a face, whereas the calculation is for its best site. The 12 chances that H₂ or CH₄ reacts at a collision with a metal were 1.6 decades off, too high in 12, which passes (rev-vdW-DF2 was 1.0 decades off, too high in 10, and passes). The 43 full layers' densities were 27% off, which misses. On metals the outcome was right for 42 of 43 molecules that react on heating, and 18 of 27 that leave whole, which misses. Another 5 of its slowest cases hadn't ended. No rate was checked for a precursor of Mo, Ru or Hf, on a native oxide, or for any precursor on a layer. The SiO₂ slab isn't in its lowest form. The values here count from the slab as it was prepared, unless they say otherwise.", "definitions": "Energies are electronic ones, in eV, with no zero-point term. A binding energy, a top and a reaction energy count from the surface and the molecule apart, and are negative where they lie lower. A reaction's top is its highest saddle, or what stands in for one, and its products may lie higher still. Its barrier is that top above the whole molecule's bound state, as it's given. No barrier was searched between that state and the gas or a path's start, so the desorption barrier is taken as the binding's size. A reaction's values are those of the site where its path was followed, and its product may lie lower at another. A table of the fastest reaction's rates takes each method's own fastest at each temperature. But on a layer each reaction's way in from the gas was followed too, and gives the top where it's the harder step. A layer's loss counts from the intact layer, with any co-reactant apart. It's that of one of the better-held molecules, so a weaker one may go sooner, and the last ones later. A method that has no value for it is given r²SCAN+rVV10's in the fates. Those and the uptakes are a freshly dosed layer's, before any co-reactant. A star marks what is bound to the surface, and ·H a molecule or ligand that has taken up a hydrogen.", "rates": {"about": "Rates are by transition-state theory, from each named method's energies on r²SCAN+rVV10's structures, with a value for each temperature. The spread is the range of the methods' logarithms. rev-vdW-DF2 and optB88-vdW are close kin, so their agreement shows little. Gases are ideal, with their translation, rigid rotation, symmetry number and spin. Calculated vibrations are r²SCAN+rVV10's harmonic ones, of the whole molecule and of the surface's light atoms that it engages. A small imaginary one counts as real, and any under 50 cm⁻¹ is raised to that. Vibrations from the clean face are r²SCAN+rVV10's harmonic ones for the same sort of state without the inhibitor, so they leave out any entropy that crowding takes. Estimated vibrations come from a rule of ours, which turns a gas's rigid motions into soft vibrations and is fitted to calculated ones, so their prefactors are only typical ones. On 919 calculated states, most of them outside that fit, it misses the free energy's thermal part by 12% on average (about 13-fold in a rate at 280 °C), and by far more with bulky ligands, so it's shifted to match a like calculated state where there is one. Every site is taken to cover 0.2 nm², to match the calculated one, to ignore its neighbours and to trap each molecule that strikes it while it's empty. Desorption follows from that by detailed balance. “At once” marks a constant over kT/h, about 10¹³ s⁻¹, where this theory fails and no spread is given. A reaction's rate is how fast an unreacted site is converted for good, if that were its only reaction. A product can fall back until its by-product leaves, or until a further step uses it up, which is assumed to take a second. Only the time that a site spends unreacted is counted, so a rate can exceed that step's. A layer's group that leaves as a molecule counts as lost only once it's in the gas. The rate includes the wait for a molecule, so it can't exceed the collisions, and methods that all reach that limit may still differ on the barrier. Tunnelling, other conformers and a weakly bound molecule's free gliding are left out, so the spread isn't the whole error. These are single steps on an ideal face, and not rates of growth.", "celsius": [250, 400, 550], "pressures_Pa": {"precursor": 10, "inhibitor": 100, "co-reactant": 100}}, "surfaces": {"oxidised Ru": {"is": "a disordered RuO₂ layer on Ru(0001), with 3.8 OH per nm² (a model of ruthenium's native oxide)", "note": "This is one patch of 1.6 nm², whose sites differ from each other and from other patches', and it has many forms of much the same energy. Its thickness and oxygen content were set, and not calculated. In r²SCAN+rVV10 some of its Ru have weak moments, which weren't checked against a measurement.", "work_function_eV": {"r²SCAN+rVV10": 5.54}}, "SiO₂": {"is": "amorphous SiO₂ with 4.1 OH per nm²", "note": "This is one patch of 1.5 nm² of one glass, whose sites differ from each other and from other patches'. It has strained small rings, and hollows about 5 Å deep.", "slab's_band_edges_from_the_vacuum_eV": {"r²SCAN+rVV10": {"highest_filled": -8.15, "lowest_empty": -1.93}, "HSE06-D3(BJ)": {"highest_filled": -9.09, "lowest_empty": -1.75}}}}, "precursor_on_the_clean_surfaces": {"oxidised Ru": {"cell": "1.57 nm², 132 atoms before the gas, 1×1 k-points and 540 eV", "doubts": ["Some of these results are doubtful; see the notes after them."], "whole_molecule": {"held_by": "1 bond between its Mo and the face's O, 2 bonds between its Cl and the face's Ru and 1 hydrogen bond between its Cl and the face's H", "shortest_distances_Å": {"its Mo to the face's O": 1.87, "its Cl to the face's Ru": 2.32, "its Cl to the face's H": 2.2}, "its_most_stretched_bond": "Mo–Cl, by 16%", "bader_charge_of_the_bound_molecule_e": -0.17, "binding_energy_eV": {"r²SCAN+rVV10": -2.69, "rev-vdW-DF2": -2.16, "optB88-vdW": -2.38, "spread": "0.53 eV (20%)"}, "vibrations": "calculated", "desorption": {"log10_prefactor_per_second_at_400_C": 18.1, "log10_rate_constant_per_second": {"r²SCAN+rVV10": [-6.6, -1.1, 2.4], "rev-vdW-DF2": [-1.5, 2.9, 5.7], "optB88-vdW": [-3.6, 1.3, 4.3], "spread": [5.1, 4.0, 3.3]}}}, "fastest_reaction_by_r²SCAN+rVV10_at_400_C": {"equation": "MoCl₅ → MoCl₄* + Cl*", "doubts": ["Some of these results are doubtful; see the notes after them."], "sort": "scission of its Mo–Cl bond", "lengths_at_its_top_Å": {"Mo–Cl, parting": 3.28}, "bader_charge_of_the_gas's_atoms_at_its_end_e": -0.11, "reaction_energy_eV": {"r²SCAN+rVV10": -2.77, "rev-vdW-DF2": -2.17, "optB88-vdW": -2.41, "spread": "0.60 eV (22%)"}, "vibrations": "calculated", "log10_prefactor_per_second_at_400_C": 12.3, "notes_on_the_results": {"doubts": ["By r²SCAN+rVV10 at 400 °C its product mostly falls back, so its rate rests on the assumed further step, and would be higher if that is quicker.", "Another proposed path, which might be lower, came to nothing in DFT."]}}, "notes_on_the_results": {"doubts": ["The face has rearranged under the bound molecule, in that 1 of its Ru–O bonds parted. The binding includes that, and no barrier to it was searched for.", "In r²SCAN+rVV10 the sizes of the face's moments grow by 3 μB in all under the bound molecule, and the binding includes that change."]}}, "SiO₂": {"cell": "1.45 nm², 101 atoms before the gas, 1×1 k-points and 540 eV", "whole_molecule": {"held_by": "1 bond between its Mo and the face's O and 1 hydrogen bond between its Cl and the face's H", "shortest_distances_Å": {"its Mo to the face's O": 2.28, "its Cl to the face's H": 2.11}, "bader_charge_of_the_bound_molecule_e": -0.04, "binding_energy_eV": {"r²SCAN+rVV10": -1.08, "rev-vdW-DF2": -0.9, "optB88-vdW": -1.18, "HSE06-D3(BJ)": -1.15, "spread": "0.28 eV (26%)"}, "vibrations": "calculated", "desorption": {"log10_prefactor_per_second_at_400_C": 17.6, "log10_rate_constant_per_second": {"r²SCAN+rVV10": [8.3, 10.4, 11.7], "rev-vdW-DF2": [10.0, 11.7, 12.8], "optB88-vdW": [7.4, 9.7, 11.1], "HSE06-D3(BJ)": [7.6, 9.9, 11.3], "spread": [2.6, 2.0, 1.7]}}}, "fastest_reaction_by_r²SCAN+rVV10_at_400_C": {"equation": "O–H* + MoCl₅ → O–MoCl₄* + HCl", "doubts": ["Some of these results are doubtful; see the notes after them."], "sort": "exchange of its Cl with the face's O–H", "lengths_at_its_top_Å": {"O–H, parting": 1.83, "H–Cl, forming": 1.31, "Mo–O, forming": 1.96}, "reaction_energy_with_the_by_product_in_the_gas_eV": {"r²SCAN+rVV10": -0.2, "rev-vdW-DF2": -0.15, "optB88-vdW": -0.4, "HSE06-D3(BJ)": -0.35, "spread": "0.25 eV (125%)"}, "the_same_with_the_product_settled_to_a_lower_form_which_the_rates_do_not_use_eV": {"r²SCAN+rVV10": -0.67, "rev-vdW-DF2": -0.5, "optB88-vdW": -0.65, "HSE06-D3(BJ)": -0.72, "spread": "0.22 eV (33%)"}, "desorption_barrier_of_the_by_product_eV": {"r²SCAN+rVV10": 0.34, "rev-vdW-DF2": 0.31, "optB88-vdW": 0.4, "HSE06-D3(BJ)": 0.37, "spread": "0.09 eV (26%)"}, "vibrations": "calculated", "log10_prefactor_per_second_at_400_C": 13.3, "notes_on_the_results": {"doubts": ["Another proposed path, which might be lower, came to nothing in DFT."]}}, "other_reactions": [{"equation": "MoCl₅ → MoCl₄* + Cl*", "no_result": "DFT followed it, but its top, its product or its rate was unsound, so its values are left out. As calculated it wasn't clearly faster than those that are given, though it might be."}]}}, "inhibitor_on_the_clean_surfaces": {"oxidised Ru": {"cell": "1.57 nm², 132 atoms before the gas, 1×1 k-points and 540 eV", "doubts": ["Some of these results are doubtful; see the notes after them."], "whole_molecule": {"held_by": "2 bonds between its N and the face's Ru", "shortest_distances_Å": {"its N to the face's Ru": 2.15}, "its_most_stretched_bond": "Si–N, by 6%", "bader_charge_of_the_bound_molecule_e": 0.52, "binding_energy_eV": {"r²SCAN+rVV10": -2.01, "rev-vdW-DF2": -1.44, "optB88-vdW": -1.67, "spread": "0.57 eV (28%)"}, "vibrations": "calculated", "desorption": {"log10_prefactor_per_second_at_400_C": 21.5, "log10_rate_constant_per_second": {"r²SCAN+rVV10": [4.2, 8.0, 10.5], "rev-vdW-DF2": [9.6, 12.3, "at once"], "optB88-vdW": [7.4, 10.5, 12.5], "spread": [5.4, 4.3, null]}}}, "fastest_reaction_by_r²SCAN+rVV10_at_400_C": {"equation": "O–H* + SiMe₂(NMe₂)₂ → O–SiMe₂(NMe₂)* + HNMe₂", "sort": "exchange of its NMe₂ with the face's O–H", "lengths_at_its_top_Å": {"O–H, parting": 2.16, "H–N, forming": 1.03, "Si–O, forming": 2.25}, "vibrations": "calculated and estimated", "log10_prefactor_per_second_at_400_C": 15.9}, "other_reactions": [{"equation": "SiMe₂(NMe₂)₂ → SiC₆H₁₈N₂(H)*, with what it took from the face in brackets", "r²SCAN+rVV10": {"reaction_energy_eV": -1.72}, "notes_on_the_results": {"doubts": ["No barrier was found.", "At 400 °C its product mostly falls back."]}}, {"equation": "SiMe₂(NMe₂)₂ → SiMe₂(NMe₂)* + NMe₂*", "doubts": ["Some of these results are doubtful; see the notes after them."], "r²SCAN+rVV10": {"reaction_energy_eV": -2.29}, "notes_on_the_results": {"doubts": ["Its reaction energy is that of a lower form of the product, to which no way was calculated."]}}], "notes_on_the_results": {"doubts": ["The face has rearranged under the bound molecule, in that 1 of its Ru–O bonds parted. The binding includes that, and no barrier to it was searched for.", "In r²SCAN+rVV10 the sizes of the face's moments grow by 4 μB in all under the bound molecule, and the binding includes that change."]}}, "SiO₂": {"cell": "1.45 nm², 101 atoms before the gas, 1×1 k-points and 540 eV", "whole_molecule": {"held_by": "2 hydrogen bonds between its N and the face's H", "shortest_distances_Å": {"its N to the face's H": 1.6}, "bader_charge_of_the_bound_molecule_e": 0.17, "binding_energy_eV": {"r²SCAN+rVV10": -1.3, "rev-vdW-DF2": -1.23, "optB88-vdW": -1.45, "HSE06-D3(BJ)": -1.28, "ωB97M-V": -1.21, "spread": "0.24 eV (18%)"}, "vibrations": "calculated", "desorption": {"log10_prefactor_per_second_at_400_C": 20.0, "log10_rate_constant_per_second": {"r²SCAN+rVV10": [8.5, 11.1, 12.7], "rev-vdW-DF2": [9.1, 11.5, 13.1], "optB88-vdW": [7.0, 9.9, 11.8], "HSE06-D3(BJ)": [8.6, 11.2, 12.8], "ωB97M-V": [9.3, 11.7, 13.2], "spread": [2.3, 1.8, 1.4]}}}, "fastest_reaction_by_r²SCAN+rVV10_at_400_C": {"equation": "O–H* + SiMe₂(NMe₂)₂ → O–SiMe₂(NMe₂)* + HNMe₂", "sort": "exchange of its NMe₂ with the face's O–H", "lengths_at_its_top_Å": {"O–H, parting": 1.95, "H–N, forming": 1.02, "Si–O, forming": 2.2}, "vibrations": "calculated", "log10_prefactor_per_second_at_400_C": 11.3}}}, "inhibitor_layers": {"oxidised Ru": {"form": "a layer of SiC₄H₁₂N from SiMe₂(NMe₂)₂, held by Si–O bonds, in place of some of the face's H (SiMe₂(NMe₂)₂ + H* → SiC₄H₁₂N* + C₂H₇N)", "doubts": ["Some of these results are doubtful; see the notes after them."], "molecules_in_the_cell": 3, "molecules_per_nm2": 1.9, "height_Å": 3.3, "bonds_to_the_face": {"Si–O": {"for_each_molecule": 1.0, "mean_Å": 1.67}, "N–Ru": {"for_each_molecule": 0.3, "mean_Å": 2.15}}, "share_of_the_face_hidden_from_above": 0.8, "widest_opening_from_above_Å": 2.9, "widest_opening_with_one_missing_Å": 7.0, "face's_protons_left_in_the_cell": {"O–H": 3}, "energy_of_adding_the_first_eV": {"r²SCAN+rVV10": -1.59, "rev-vdW-DF2": -1.2, "optB88-vdW": -1.38, "spread": "0.39 eV (25%)"}, "loss_by_heat": {"equation": "C₄H₁₂NOSi* + H* → C₄H₁₃NOSi", "doubts": ["Some of these results are doubtful; see the notes after them."], "note": "In r²SCAN+rVV10 its top is crossed far faster than this, and the rate is set by the escape of what leaves.", "reaction_energy_with_the_by_product_adsorbed_eV": {"r²SCAN+rVV10": 0.22, "rev-vdW-DF2": 0.31, "optB88-vdW": 0.34, "spread": "0.12 eV (55%)"}, "reaction_energy_with_the_by_product_in_the_gas_eV": {"r²SCAN+rVV10": 2.23, "rev-vdW-DF2": 1.77, "optB88-vdW": 2.11, "spread": "0.46 eV (21%)"}, "vibrations": "calculated", "log10_rate_per_molecule_per_second": {"r²SCAN+rVV10": [-0.6, 3.9, 6.8], "rev-vdW-DF2": [3.9, 7.4, 9.3], "optB88-vdW": [0.6, 4.9, 7.5], "spread": [4.5, 3.5, 2.5]}, "notes_on_the_results": {"doubts": ["The layer is crowded, in that its weakest molecule gains 0.4 eV less than a lone one in r²SCAN+rVV10. Any one molecule's loss can relieve that, so a fast loss may only thin the layer."]}}, "loss_by_H₂": {"equation": "C₄H₁₂NOSi* + H₂ → C₄H₁₃NOSi + H*", "doubts": ["Some of these results are doubtful; see the notes after them."], "reaction_energy_with_the_by_product_in_the_gas_eV": {"r²SCAN+rVV10": 0.96, "rev-vdW-DF2": 0.77, "optB88-vdW": 1.12, "spread": "0.35 eV (36%)"}, "vibrations": "calculated", "log10_rate_per_molecule_per_second": {"r²SCAN+rVV10": [0.6, 2.2, 2.8], "rev-vdW-DF2": [1.7, 2.4, 2.8], "optB88-vdW": [-1.0, 1.4, 2.6], "spread": [2.7, 1.0, 0.2]}, "notes_on_the_results": {"doubts": ["Bonds changed as its surface was relaxed, so that may differ from its description.", "The layer is crowded, in that its weakest molecule gains 0.4 eV less than a lone one in r²SCAN+rVV10. Any one molecule's loss can relieve that, so a fast loss may only thin the layer."]}}, "notes_on_the_results": {"doubts": ["The program warned of the cell with 2 molecules (lower energy magnetic state).", "The program warned of the cell with 3 molecules (unconfirmed state)."]}}, "SiO₂": {"form": "a layer of SiC₄H₁₂N from SiMe₂(NMe₂)₂, held by Si–O bonds, in place of some of the face's H (SiMe₂(NMe₂)₂ + H* → SiC₄H₁₂N* + C₂H₇N)", "molecules_in_the_cell": 3, "molecules_per_nm2": 2.1, "height_Å": 3.8, "bonds_to_the_face": {"Si–O": {"for_each_molecule": 1.0, "mean_Å": 1.68}}, "share_of_the_face_hidden_from_above": 0.74, "widest_opening_from_above_Å": 4.0, "widest_opening_with_one_missing_Å": 6.1, "face's_protons_left_in_the_cell": {"O–H": 3}, "energy_of_adding_the_first_eV": {"r²SCAN+rVV10": -1.47, "rev-vdW-DF2": -1.4, "optB88-vdW": -1.56, "HSE06-D3(BJ)": -1.49, "ωB97M-V": -1.41, "spread": "0.16 eV (11%)"}, "loss_by_heat": {"equation": "C₄H₁₂NOSi* + H* → C₄H₁₃NOSi", "doubts": ["Some of these results are doubtful; see the notes after them."], "reaction_energy_with_the_by_product_in_the_gas_eV": {"r²SCAN+rVV10": 2.52, "rev-vdW-DF2": 2.26, "optB88-vdW": 2.59, "HSE06-D3(BJ)": 2.54, "ωB97M-V": 2.56, "spread": "0.33 eV (13%)"}, "vibrations": "calculated", "log10_rate_per_molecule_per_second": {"r²SCAN+rVV10": [-6.6, -2.2, 0.6], "rev-vdW-DF2": [-4.9, -0.9, 1.7], "optB88-vdW": [-5.7, -1.5, 1.2], "HSE06-D3(BJ)": [-6.3, -2.0, 0.8], "ωB97M-V": [-6.3, -1.9, 0.8], "spread": [1.7, 1.3, 1.1]}, "notes_on_the_results": {"doubts": ["Another proposed path, which might be lower, came to nothing in DFT.", "A path with a saddle 0.22 eV lower was passed over, for its poorer product or its other stages.", "The layer is crowded, in that its weakest molecule gains 0.5 eV less than a lone one in r²SCAN+rVV10. Any one molecule's loss can relieve that, so a fast loss may only thin the layer."]}}, "loss_by_H₂": {"equation": "C₄H₁₂NSi* + H₂ → C₄H₁₃NSi + H*", "doubts": ["Some of these results are doubtful; see the notes after them."], "reaction_energy_with_the_by_product_in_the_gas_eV": {"r²SCAN+rVV10": 1.38, "rev-vdW-DF2": 1.21, "optB88-vdW": 1.52, "HSE06-D3(BJ)": 1.34, "ωB97M-V": 1.49, "spread": "0.31 eV (22%)"}, "vibrations": "calculated", "log10_rate_per_molecule_per_second": {"r²SCAN+rVV10": [-21.8, -16.1, -12.6], "rev-vdW-DF2": [-20.7, -15.3, -11.9], "optB88-vdW": [-21.9, -16.3, -12.7], "HSE06-D3(BJ)": [-21.4, -15.9, -12.3], "ωB97M-V": [-23.6, -17.5, -13.7], "spread": [2.9, 2.2, 1.8]}, "notes_on_the_results": {"doubts": ["The layer is crowded, in that its weakest molecule gains 0.5 eV less than a lone one in r²SCAN+rVV10. Any one molecule's loss can relieve that, so a fast loss may only thin the layer."]}}}}, "precursor_on_a_full_layer": {"oxidised Ru": {"note": "These take the layer as given, though r²SCAN+rVV10 doesn't show it to stay at 400 or 550 °C.", "cell": "1.57 nm², with 183 atoms in the slab and its layer, 1×1 k-points and a cutoff of 540 eV", "doubts": ["Some of these results are doubtful; see the notes after them."], "whole_molecule": {"held_by": "the charge that it has traded with the surface, with no bond or hydrogen bond, going by distances", "shortest_distances_Å": {"its Cl to an inhibitor's H": 2.62}, "height_of_its_Mo_above_the_undisturbed_layer's_highest_heavy_atom_Å": 1.8, "bader_charge_of_the_bound_molecule_e": -0.48, "binding_energy_eV": {"r²SCAN+rVV10": -0.99, "rev-vdW-DF2": -0.8, "optB88-vdW": -1.05, "spread": "0.25 eV (25%)"}, "vibrations": "estimated", "desorption": {"log10_prefactor_per_second_at_400_C": 16.8, "log10_rate_constant_per_second": {"r²SCAN+rVV10": [8.7, 10.5, 11.7], "rev-vdW-DF2": [10.5, 11.9, 12.8], "optB88-vdW": [8.1, 10.1, 11.3], "spread": [2.4, 1.8, 1.5]}}}, "notes_on_the_results": {"doubts": ["The bound precursor is partly or wholly an ion, with no bond to the face or the layer. Such ions repel, so this binding holds only for about one to a cell, and doesn't show that they would fill the sites. No hybrid checked that transfer of charge, which semilocal functionals tend to overstate."]}}, "SiO₂": {"note": "These take the layer as given, though r²SCAN+rVV10 doesn't show it to stay at 550 °C.", "cell": "1.45 nm², with 152 atoms in the slab and its layer, 1×1 k-points and a cutoff of 540 eV", "not_searched": ["The clean face's reaction MoCl₅ → MoCl₄* + Cl* wasn't searched here."], "whole_molecule": {"held_by": "bonding of its Mo to an inhibitor's N", "shortest_distances_Å": {"its Mo to an inhibitor's N": 2.49}, "height_of_its_Mo_above_the_undisturbed_layer's_highest_heavy_atom_Å": 2.3, "bader_charge_of_the_bound_molecule_e": -0.22, "binding_energy_eV": {"r²SCAN+rVV10": -0.99, "rev-vdW-DF2": -0.85, "optB88-vdW": -1.03, "HSE06-D3(BJ)": -0.94, "spread": "0.18 eV (18%)"}, "vibrations": "estimated", "desorption": {"log10_prefactor_per_second_at_400_C": 18.2, "log10_rate_constant_per_second": {"r²SCAN+rVV10": [8.9, 11.0, 12.3], "rev-vdW-DF2": [10.3, 12.1, 13.2], "optB88-vdW": [8.5, 10.7, 12.1], "HSE06-D3(BJ)": [9.5, 11.5, 12.7], "spread": [1.8, 1.4, 1.1]}}}, "fastest_reaction_by_r²SCAN+rVV10_at_400_C": {"equation": "O–H* + MoCl₅ → O–MoCl₄* + HCl", "sort": "exchange of its Cl with the face's O–H", "lengths_at_its_top_Å": {"O–H, parting": 1.29, "H–Cl, forming": 1.5, "Mo–O, forming": 1.99}, "desorption_barrier_of_the_by_product_eV": "The products lie under 0.1 eV higher apart than where the path ended, which may be a strained state.", "vibrations": "calculated and from the clean face and estimated", "log10_prefactor_per_second_at_400_C": 13.2}, "other_reactions": [{"equation": "O–[C₄H₁₂NSi]* + MoCl₅ → O–MoCl₄* + [C₄H₁₂NSi]Cl, where the inhibitor's group is in square brackets"}]}}, "precursor_on_a_layer_with_one_molecule_missing": {"SiO₂": {"note": "These take the layer as given, though r²SCAN+rVV10 doesn't show it to stay at 550 °C.", "cell": "1.45 nm², with 135 atoms in the slab and its layer, 1×1 k-points and a cutoff of 540 eV", "not_searched": ["The clean face's reaction MoCl₅ → MoCl₄* + Cl* wasn't searched here."], "whole_molecule": {"held_by": "bonding of its Mo to an inhibitor's N", "shortest_distances_Å": {"its Mo to an inhibitor's N": 2.46}, "height_of_its_Mo_above_the_undisturbed_layer's_highest_heavy_atom_Å": 1.6, "bader_charge_of_the_bound_molecule_e": -0.17, "binding_energy_eV": {"r²SCAN+rVV10": -0.81, "rev-vdW-DF2": -0.68, "optB88-vdW": -0.85, "HSE06-D3(BJ)": -0.83, "spread": "0.17 eV (21%)"}, "vibrations": "estimated", "desorption": {"log10_prefactor_per_second_at_400_C": 17.6, "log10_rate_constant_per_second": {"r²SCAN+rVV10": [10.1, 11.8, 12.8], "rev-vdW-DF2": [11.3, 12.8, "at once"], "optB88-vdW": [9.7, 11.5, 12.6], "HSE06-D3(BJ)": [9.9, 11.7, 12.7], "spread": [1.6, 1.3, null]}}}, "fastest_reaction_by_r²SCAN+rVV10_at_400_C": {"equation": "O–H* + MoCl₅ → O–MoCl₄* + HCl", "sort": "exchange of its Cl with the face's O–H", "lengths_at_its_top_Å": {"O–H, parting": 1.42, "H–Cl, forming": 1.41, "Mo–O, forming": 2.04}, "reaction_energy_with_the_by_product_in_the_gas_eV": {"r²SCAN+rVV10": -0.09, "rev-vdW-DF2": 0.03, "optB88-vdW": -0.21, "HSE06-D3(BJ)": -0.17, "spread": "0.24 eV"}, "desorption_barrier_of_the_by_product_eV": {"r²SCAN+rVV10": 0.32, "rev-vdW-DF2": 0.3, "optB88-vdW": 0.38, "HSE06-D3(BJ)": 0.34, "spread": "0.08 eV (25%)"}, "vibrations": "calculated and from the clean face and estimated", "log10_prefactor_per_second_at_400_C": 13.2, "notes_on_the_results": {"doubts": ["The search met a form of the layer that lies 0.30 eV below the one that it was given, and its energies count from that."]}}, "other_reactions": [{"equation": "O–[C₄H₁₂NSi]* + MoCl₅ → O–MoCl₄* + [C₄H₁₂NSi]Cl, where the inhibitor's group is in square brackets", "r²SCAN+rVV10": {"reaction_energy_with_the_by_product_in_the_gas_eV": 0.13}, "notes_on_the_results": {"doubts": ["The search met a form of the layer that lies 0.30 eV below the one that it was given, and its energies count from that."]}}], "notes_on_the_results": {"doubts": ["The search met a form of the layer that lies 0.30 eV below the one that it was given, and its energies count from that.", "The precursor binds less strongly here than on the full layer. That layer's pose was tried here too, less the missing molecule, and did worse than there."]}}}, "comparison": {"about": "These are calculated steps on ideal slabs, and no forecast of whether or where a film grows, even where the methods agree. A rule that we built on such steps called 22 of 50 published cases of selective deposition rightly (44%), where always saying “no selectivity” gets 25. What follows comes from the same states as the rates above. The precursor's uptake is how often an empty site gains it for at least a second. Where the bound molecule stays that long, every collision is assumed to count, less any that a calculated saddle before that state turns back. Otherwise it's the collisions times the chance of its likeliest reaction that leaves its central atom there. It has a range where a product can fall back or carry that atom off, or where the whole molecule, if it ignored its neighbours, would fill most sites but leaves within a second, as the further step that uses that state up takes a second or no time. Where r²SCAN+rVV10 has a by-product leave within that second, its calculated exit is the further step, and gives no range. By our own criterion the inhibitor stays where a lone molecule takes the layer's form within 100 s at 100 Pa, and then can't return to the gas within a second. A form that loses an H to a metal, or an acidic one to a bare metallic nitride's N or a metal's adsorbed O (whose hop to the metal is assumed), stays instead unless it's over 0.2 eV uphill in free energy, with that H adsorbed or gone as H₂ at 0.1 Pa, and always where we lack the H's energy. The layer is then taken to be complete, unless heat removes one of its molecules, or takes one over the top of a scission on a metal (other than a β hydrogen's), within a second, which may only thin it, and the precursor then has no rate. Nor has it where a form that wouldn't last crosses such a top, or loses one of two fragments other than H, sooner than it returns to the gas. Otherwise, where no form stays the surface is taken to be clean, though a few molecules may still break there, and where only another form does, whose layer wasn't calculated, the precursor has no rate. A layer is full by our own cut-off on what a further molecule gains, and a missing molecule's site is as it was before the inhibitor came. Further bonds, cross-links and reactions of a molecule's leftover ligands are left out, and only a few sorts of loss were searched. A form that has given off a by-product is assumed not to return, though on a hydroxylated oxide it might, by taking a neighbouring OH's proton.", "the_inhibitor's_fate": {"oxidised Ru": {"r²SCAN+rVV10": ["stays", "thins or decomposes", "thins or decomposes"], "rev-vdW-DF2": ["thins or decomposes", "thins or decomposes", "thins or decomposes"], "optB88-vdW": ["thins or decomposes", "thins or decomposes", "thins or decomposes"]}, "SiO₂": {"r²SCAN+rVV10": ["stays", "stays", "thins or decomposes"], "rev-vdW-DF2": ["stays", "stays", "thins or decomposes"], "optB88-vdW": ["stays", "stays", "thins or decomposes"], "HSE06-D3(BJ)": ["stays", "stays", "thins or decomposes"], "ωB97M-V": ["stays", "stays", "thins or decomposes"]}}, "log10_of_the_precursor's_uptake_on_oxidised Ru_over_that_on_SiO₂": {"without the inhibitor": {"r²SCAN+rVV10": [1.0, 1.8, "0.1 to 2.2"], "rev-vdW-DF2": [2.0, "-0.5 to 2.5", "-3.0 to 2.8"], "optB88-vdW": [0.0, "-0.8 to 0.4", "-3.3 to 1.0"], "spread": [2.0, 2.6, 3.4]}}, "at_400_C": {"the inhibitor": "By r²SCAN+rVV10, on oxidised Ru the inhibitor thins or decomposes, and on SiO₂ it stays. On oxidised Ru heat removes a better-held molecule of the layer in about 10^-4 s (C₄H₁₂NOSi* + H* → C₄H₁₃NOSi, +2.2 eV). What that leaves can differ from the calculated gap. On oxidised Ru H₂ removes a better-held molecule of the layer in very roughly 10^-2 s (C₄H₁₂NOSi* + H₂ → C₄H₁₃NOSi + H*, +1.0 eV), which may only thin it, as it's crowded. What that leaves can differ from the calculated gap. On SiO₂ heat removes a better-held molecule of the layer in very roughly 10^2 s (C₄H₁₂NOSi* + H* → C₄H₁₃NOSi, +2.5 eV), which may only thin it, as it's crowded. What that leaves can differ from the calculated gap. On SiO₂ one more molecule would still lower the free energy, by up to 0.5 eV, so a real layer may be denser, and may block better. On SiO₂ each of its molecules keeps a reactive group on its Si, whose further reactions are left out.", "without the inhibitor": "By r²SCAN+rVV10, on oxidised Ru the precursor binds by 2.7 eV and stays, and is assumed to be taken up at every collision, which is an upper limit, as any barrier on its way in is left out. On oxidised Ru the face has to rearrange to reach its bound state. On SiO₂ the precursor is taken up by reacting (O–H* + MoCl₅ → O–MoCl₄* + HCl), at about 10^2 s⁻¹. On SiO₂ that reaction may have an easier way than the one that is given, so the rate may be too low. Its calculated uptake is at least tenfold faster on oxidised Ru by r²SCAN+rVV10, but left undecided between the two by rev-vdW-DF2, but within tenfold on the two by optB88-vdW. It's over 1 s⁻¹ on both by all 3 methods."}}, "run_times": {"about": "Measured hours of all the calculations that this pair draws on, most of which other records share. A card is a GPU.", "programs": ["dft", "dft", "PET-MAD-S 1.6.0", "PET-OMat-S 1.0.0", "dft-python", "dft-python", "simple-dftd3 1.7"], "r²SCAN+rVV10": {"core_hours": 3766.92, "card_hours": 3.97}, "rev-vdW-DF2": {"core_hours": 330.16}, "optB88-vdW": {"core_hours": 395.81}, "HSE06-D3(BJ)": {"core_hours": 14.32, "card_hours": 0.23}, "ωB97M-V": {"core_hours": 26.1, "card_hours": 0.1}, "searches, and other runs": {"core_hours": 1860.49, "card_hours": 0.2}}}